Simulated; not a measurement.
{"formula": "Nb5Ge3", "space_group": "I4/mcm", "property": "relaxed structure and ground state", "method": {"name": "MS2", "program": "VASP 6.6.1", "in_general": "The crystal is relaxed with density functional theory in VASP, a plane-wave PAW code, using MS2, a meta-GGA functional, with spin. DFT starts from a learned potential's guess (PET-MAD or PET-OMat) where that lies near the starting structure, and from the starting structure too where the guess goes far. A few collinear magnetic orders are tried wherever a moment survives, and the relaxation keeps the starting symmetry unless such an order lowers it. All this is at 0 K, for perfectly ordered crystals, without zero-point energy, spin–orbit coupling, a Hubbard U or long-range dispersion forces. VASP gives the energies, forces and stresses, and our own optimiser moves the atoms and the cell, with the stress corrected for the finite cutoff. In our tests, runs on one structure settled in states up to 0.17 eV per atom apart, and volumes were up to 8% too small."}, "values": {"volume_Å3_per_atom": 16.39, "density_g_per_cm3": 8.64, "formation_energy_eV_per_atom": -0.587, "band_gap_eV": 0.0, "magnetic_order": "none"}, "structure": {"cell": {"a": 10.135, "c": 5.106}, "sites": [["Nb", "4b", 0, 0.5, 0.25], ["Nb", "16k", 0.0762, 0.2219, 0], ["Ge", "4a", 0, 0, 0.25], ["Ge", "8h", 0.1653, 0.6653, 0]], "relaxed_in": "MS2", "starting_structure": "a calculated one from the Materials Project", "before_relaxation": {"space_group": "I4/mcm", "cell": {"a": 10.213, "c": 5.162}, "sites": [["Nb", "4b", 0, 0.5, 0.25], ["Nb", "16k", 0.0757, 0.2223, 0], ["Ge", "4a", 0, 0, 0.25], ["Ge", "8h", 0.1652, 0.6652, 0]]}}, "notes_on_the_results": {"notes": ["Relaxed Nb₅Ge₃: space group I4/mcm, 16 atoms in the primitive cell, 16.39 Å³ per atom, 8.64 g/cm³", "Neighbours: Nb1 has 10 Nb (2 at 2.55 and 8 at 3.19 Å) and 4 Ge at 2.69 Å. Nb2 has 6 Ge (1 at 2.68, 3 at 2.70 and 2 at 2.94 Å) and 9 Nb at 2.89 to 3.36 Å. Ge1 has 2 Ge at 2.55 Å and 8 Nb at 2.70 Å. Ge2 has 10 Nb at 2.68 to 2.94 Å.", "Formation energy: −0.587 eV per atom, from bcc Nb (space group Im-3m) and Ge (space group Fd-3m).", "Magnetism: no moments. No lower state came from starting with parallel spins.", "Band gap (MS2): none, so it is a metal. The density of states at the Fermi level, averaged over about 0.1 eV, is 0.47 per eV per atom."]}, "run_times": {"this_calculation": ["VASP, MS2 single point, 2 runs (16 atoms, light settings): 10 min (160 k-points) and 13 min (24 k-points, spin-polarised) on 4 vCPUs (AMD EPYC).", "VASP, MS2 single point, 2 runs (16 atoms): 5.6 min (180 k-points) and 11 min (160 k-points, spin-polarised, light settings) on 16 vCPUs (Intel Xeon).", "The learned potential PET-OMat, finite-difference Hessian to precondition DFT's relaxation, 2 runs (16 atoms): 10 to 12 s each on 4 vCPUs (AMD EPYC).", "VASP, MS2 relaxation, 2 runs (16 atoms): 16 min (81 k-points, 4 steps) and 49 min (180 k-points, 3 steps) on 16 vCPUs (AMD EPYC).", "VASP, MS2 single point with band energies (16 atoms, 160 k-points, bands at 82 k-points): 23 min on 16 vCPUs (AMD EPYC).", "Together these used 29 vCPU-hours."]}}